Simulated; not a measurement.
{"formula": "RbKRe2O8", "space_group": "C2/m", "property": "refractive index and optical absorption", "method": {"name": "r²SCAN by independent particles, moved to HSE06's gap, without excitons, local fields, phonons or spin–orbit coupling", "program": "dft", "known_error": "In our tests on 54 crystals with direct gaps over 1.2 eV, it missed the refractive index measured below the gap by 3% on average, while Abbe numbers were about a quarter too high, and absorption near the edge was often only half the measured."}, "notes": ["The onsets share the error of HSE06's gap. In our tests on 35 oxides of early transition metals to which it gave over 4 eV, HSE06's gap was always wider than the measured one, mostly an edge of absorption, by 1.0 eV on average.", "Coordinates of k are in the reciprocal axes of the conventional cell.", "The remaining notes are on the crystal's structure and ground state.", "The gap in r²SCAN is typically 20 to 30% too narrow, by our tests."], "structure": {"cell": {"a": 10.998, "b": 6.044, "c": 7.246, "beta": 112.05}, "sites": [["Rb", "2a", 0, 0, 0], ["K", "2d", 0, 0.5, 0.5], ["Re", "4i", 0.2191, 0, 0.6982], ["O", "4i", 0.1553, 0, 0.4398], ["O", "4i", 0.3885, 0, 0.7848], ["O", "8j", 0.1628, 0.2311, 0.7818]], "relaxed_in": "r²SCAN", "starting_structure": "a calculated one from the Alexandria database"}, "values": {"refractive_index_at_long_wavelengths": 1.78, "electronic_permittivity": 3.17, "refractive_index_at_589_nm": 1.81, "refractive_index_at_589_nm_by_polarisation": {"at 33° from c": 1.8, "along b": 1.81, "at 11° from a": 1.83}, "birefringence_at_long_wavelengths": 0.021, "birefringence_at_589_nm": 0.023, "abbe_number": 33, "onset_of_direct_absorption_at_1_per_μm_eV": 5.99, "onset_above_band_gap_eV": 0.09, "onset_of_direct_absorption_at_10_per_μm_eV": 5.99, "direct_absorption_at_589_nm_per_μm": 0, "efficiency_of_an_ideal_solar_cell_0.5_μm_thick_by_direct_absorption_percent": 0.0}, "ground_state": {"method": "r²SCAN", "program": "dft", "energy_above_hull_meV_per_atom": 42, "magnetic_order": "none"}, "notes_on_the_results": {"notes": ["Every transition is moved up by 1.09 eV, which makes the least direct gap 5.99 eV, as in HSE06. The band gap in HSE06 is 5.90 eV, and without phonons nothing is absorbed between the two.", "The transition across r²SCAN's least direct gap, at the zone-boundary point k = (0, 0, 0.5), is allowed: its Kane energy 2|p|²/m is 1.65 eV, as a mean over polarisations. That is summed over the 2 transitions within about 0.03 eV of the lowest. Another strong transition lies only 0.11 eV higher, and isn't counted.", "The polarisations' onsets lie close together: their spread, from where one reaches 1 per μm to where all do, is 0.02 eV.", "Up to 13 eV, the mean ε₂, smoothed by 0.1 eV, has peaks of 8.4 at 6.4 eV, 4.9 at 8.6 eV, 5.1 at 10.3 eV and 4.8 at 11.9 eV."]}, "run_times": {"this_property": ["HSE06 single point with band energies (12 atoms, 3×3×3 k-mesh, bands at 5 k-points): 16 s on 16 vCPUs (Intel Xeon).", "r²SCAN single point with independent-particle optics (12 atoms, 72 k-points, 36-point k-mesh for the optics, 103 bands, k·p interpolation between the k-points): 64 s on 4 vCPUs (Intel Xeon).", "r²SCAN single point with independent-particle optics (12 atoms, 72 k-points, 1 k-point for the optics, 37 empty bands): 19 s on 4 vCPUs (Intel Xeon).", "Together these used 9.8 vCPU-minutes."]}}